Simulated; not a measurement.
{"formula": "LaCo4", "space_group": "I4/mmm", "property": "magnetocrystalline anisotropy and orbital moments", "method": {"name": "r²SCAN with spin–orbit coupling, in the projected form, by second variation, summed by tetrahedra", "program": "dft", "known_error": "On 20 ferromagnetic metals in our tests, given their measured structures and orders, it had the measured easy direction for 16 and the anisotropy constant within a factor of two for 10, but another order can reverse its sign. r²SCAN has no unique form for spins that can tilt. On 60 random magnets with small cells, in the DFT code but with smearing, older PAW data and coarser k-meshes, the spin–orbit part in its multicollinear form, which we trust less, differed from the projected form's by a median of 21%, and had the other sign for 6. In the projected form, second variation came within 10% of self-consistent runs for 56 of the 58 of those that had both."}, "notes": ["The anisotropy field is 2K/M, the magnetic hardness is √(K/μ₀M²), and the bound on the energy product is for a coercivity as large as that field.", "The anisotropy is for 0 K, and includes the dipolar energy. We haven't tested the orbital moments against measurements.", "An element's sites are numbered as they come in the structure.", "The remaining notes are on the crystal's structure and ground state.", "r²SCAN puts the magnetic metals Cr, Fe and Co too low in energy beside many of their compounds, so one that has been made can seem unstable, most of all where that element is among its competing phases.", "r²SCAN can give a metal moments that are too large, or that the real one lacks, and can choose the wrong order."], "structure": {"cell": {"a": 4.045, "c": 9.76}, "sites": [["La", "2a", 0, 0, 0], ["Co", "4d", 0, 0.5, 0.25], ["Co", "4e", 0, 0, 0.3707]], "relaxed_in": "r²SCAN", "starting_structure": "a calculated one from the Alexandria database"}, "values": {"anisotropy_constant_MJ_per_m3": 0.95, "anisotropy_energy_meV_per_magnetic_atom": 0.12, "easy_axis": "c", "direction_is_clear_of_the_k_point_error": true, "anisotropy_field_T": 2.5, "magnetic_hardness_parameter": 1.14, "bound_on_the_energy_product_kJ_per_m3": 185, "spin_magnetisation_T": 0.96, "orbital_moments_μB": {"spins along c": {"La": -0.015, "Co1": 0.083, "Co2": 0.096}, "spins along a": {"La": -0.02, "Co1": 0.083, "Co2": 0.084}}}, "ground_state": {"method": "r²SCAN", "program": "dft", "energy_above_hull_meV_per_atom": 87, "magnetic_order": "ferromagnetic"}, "notes_on_the_results": {"notes": ["Spin–orbit coupling is added to the collinear state by second variation. In r²SCAN the spin moments within atomic spheres are La −0.23, Co1 1.96, Co2 1.90 μB.", "The easy axis is c. Spins at right angles to it, along a, cost 0.119 meV per magnetic atom more, so K = 0.95 MJ/m³, to within about 0.03 from the k-points and how they are summed.", "In meV per magnetic atom, the energy along a less that along c is made of +0.136 from spin–orbit coupling in second variation with smearing, −0.002 from removing the smearing and −0.015 from the dipolar fields between the atoms (without a sample's shape). Half the change in each element's spin–orbit energy is La +0.034, Co +0.096. That splits what two elements cause together equally between them, and would add up to the first part if second order were exact.", "Orbital moments are means over a site's atoms, projected on orthogonalised (Löwdin) atomic orbitals, in second variation, and positive where parallel to the atom's spin.", "The dipolar part is summed over the spin density of the run without spin–orbit coupling. It leaves out each atom's field on itself, taking an atom to be all the points that lie nearest to it. With touching spheres as the atoms, it would be −0.016 meV per magnetic atom, in place of −0.015.", "In its projected form, r²SCAN sees the spin density only along the direction that is being tested, so a tilt of the spins away from that direction has no exchange field.", "The finest k-mesh has 13,824 points. The directions' energies are summed on it by tetrahedra, which have no smearing but converge more slowly with the k-mesh. The density, the spin and orbital moments and the elements' shares have a Gaussian smearing of 0.1 eV. The PAW data and the cutoff, of 561 eV, are the defaults of the DFT code."]}, "run_times": {"this_property": ["r²SCAN single point (5 atoms, 512 k-points, spin-polarised): 31 s on 4 vCPUs (Intel Xeon).", "NumPy and SciPy, dipolar sum over the spin density: 5 s on 4 vCPUs (Intel Xeon).", "r²SCAN single point with force-theorem magnetic anisotropy, continued from the converged state, 3 runs (5 atoms, 512 k-points, spin-polarised): from 86 s to 7.6 min (13,824-point k-mesh for the non-self-consistent bands) on 4 vCPUs (Intel Xeon), summing to 13 min.", "Together these used 56 vCPU-minutes."]}}